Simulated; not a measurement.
{"formula": "AlAs", "space_group": "F-43m", "property": "a dopant's or impurity's charge states, levels and formation energy", "of": {"defect": "interstitial Ni"}, "series": ["Guests between the atoms in AlAs (F-43m)", "Ni between the atoms in different crystals"], "results": {"r²SCAN": {"method": {"name": "r²SCAN supercell at one k-point, searched from several starting structures in PBEsol, corrected for its size, and set against HSE06's band edges, with the energies of the states that are stable or nearly so from a larger supercell of 128 atoms", "program": "VASP 6.6.1 for the supercells and the alignment of the band edges, and our DFT code for the host's permittivities, gap in HSE06 and competing phases, with our own scripts for the search, the relaxations and the size correction", "known_error": "As it's run here, against 10 measured levels of interstitials (all in Si or Ge), this method was 0.08 eV off on average, or 7% of the gap (18% at worst), where guessing mid-gap is 27% off. Any that it didn't find in the gap (2) count as at its edge. That passed our mark. The tests of the method as it's run here weren't blind: the calculation, and our rules for which values count, were refined after results on those cases had been seen, though nothing was fitted to them. Formation energies were checked only for 8 interstitial 3d metals in Si, and were 0.43 eV (16%) from measured ones on average, and mostly too low.", "formation_energies": "They are VASP's, all raised by 0.03 eV, which is our DFT code's difference from it on single points at a charge of 0, each with its own elements. That is because VASP's PAW files here are lighter."}, "values": {"host_band_gap_in_HSE06_eV": 2.09, "stable_charges": [1, 0], "transition_levels": [{"charges": "+1/0", "above_valence_band_eV": 0.61, "below_conduction_band_eV": 1.48}], "formation_energy_with_fermi_level_at_valence_band_top_eV": {"+2": 1.12, "+1": 1.06, "0": 1.67, "-1": 4.27, "-2": 6.48}, "formation_energy_with_fermi_level_in_mid_gap_eV": 1.67, "growth_for_these_energies": {"favours_the_defect": "most", "chemical_potentials_from_elements_at_0_K_eV": {"Ni": -0.35}, "in_equilibrium_with": ["solid Ni₁₁As₈ from the Materials Project", "solid NiAl from the Materials Project"]}, "unpaired_electrons": {"+1": 1, "0": 0}, "capture_of_a_carrier": {"charge_before": 1, "captures": "electron", "zero_phonon_line_eV": 1.48, "relaxation_energy_eV": 0.19, "mean_phonon_energy_meV": 41, "huang_rhys_factor": 4.6, "classical_barrier_to_nonradiative_capture_eV": 2.23, "emission_peak_if_radiative_eV": 1.29, "emission_width_at_300_K_eV": 0.25}}, "bader_charges": {"method": "Bader's partition of r²SCAN's density in our DFT code, on VASP's structures and spins, in units of e. They are usually much smaller than formal charges.", "by_the_cell's_charge": {"+1": {"guest": -0.1, "nearest_neighbours": [{"element": "Al", "count": 3, "mean_charge": 2.1, "in_the_perfect_crystal": 2.11}, {"element": "As", "count": 3, "mean_charge": -1.89, "in_the_perfect_crystal": -2.11}]}, "0": {"guest": -0.39, "nearest_neighbours": [{"element": "Al", "count": 3, "mean_charge": 2.11, "in_the_perfect_crystal": 2.11}, {"element": "As", "count": 3, "mean_charge": -1.99, "in_the_perfect_crystal": -2.11}]}}}, "second_code": {"method": "Our DFT code repeated the stable states in r²SCAN as single points on VASP's structures and spins, with its own PAW files and its own energies of the elements. It then searched each for a lower electronic state, with the spin free and the atoms held. The structures, the band edges, any change in a larger supercell and any hydrogen-like estimate are taken from the first calculation, so those aren't checked.", "levels_above_valence_band": {"(+1/0)": {"VASP_eV": 0.61, "dft_eV": 0.64, "difference_as_percent_of_the_gap": 1.4}}, "formation_energy_from_the_elements_in_mid_gap": {"VASP_eV": 1.29, "dft_eV": 1.32, "difference_as_percent": 2.6}, "search_by_charge": {"+1": "It found no state more than 0.05 eV lower.", "0": "It found no state more than 0.05 eV lower."}}, "g0w0": {"method": "Our DFT code ran G₀W₀ from r²SCAN, without spin–orbit coupling, on the host's own cell, with a k-mesh of 4×4×4, and on the defect's closed shells, with the supercell's 54 sites and one k-point. A closed shell's quasiparticle gives the level with the atoms held, and our own code corrects that for the cell's size, taking its charge as a point. VASP's energy of the relaxation that follows is added where an electron leaves, and subtracted where one arrives. A level that takes several electrons at once is the mean of its steps. These levels weren't converged in the cell's size or checked against measurements, and a d or f level can depend strongly on the functional from which G₀W₀ starts.", "host's_gap_eV": 2.4, "levels": {"(+1/0)": {"r²SCAN's_level_as_percent_of_HSE06's_gap": 29, "G₀W₀'s_level_above_its_valence_band_eV": 0.85, "as_percent_of_its_gap": 36, "steps": [{"from_charge": 0, "to_charge": 1, "G₀W₀'s_level_with_the_atoms_held_eV": 0.67, "r²SCAN's_relaxation_energy_eV": 0.19, "change_in_a_larger_supercell_eV": -0.01}]}}}}, "HSE06": {"method": {"name": "HSE06 supercell at one k-point, with the atoms relaxed from where r²SCAN left them after a search in PBEsol, and also from where the other hybrid did, and corrected for its size, with r²SCAN's changes of energy in a larger supercell of 128 atoms", "program": "Our DFT code, after the semilocal runs in VASP 6.6.1, with our own scripts for the search, the relaxations and the size correction", "known_error": "As it's run here, against 9 measured levels of interstitials (all in Si or Ge), this method was 0.13 eV off on average, or 12% of the gap (28% at worst), where guessing mid-gap is 26% off. Any that it didn't find in the gap (2) count as at its edge. That missed our pass mark, since it lacked over a fifth of the levels. It gave no value for 1 more. The tests of the method as it's run here weren't blind: the calculation, and our rules for which values count, were refined after results on those cases had been seen, though nothing was fitted to them."}, "values": {"host_band_gap_eV": 2.09, "stable_charges": [1, 0], "transition_levels": [{"charges": "+1/0", "above_valence_band_eV": 0.96, "below_conduction_band_eV": 1.13}], "capture_of_a_carrier": {"charge_before": 1, "captures": "electron", "zero_phonon_line_eV": 1.13, "relaxation_energy_eV": 0.38, "mean_phonon_energy_meV": null, "huang_rhys_factor": null, "classical_barrier_to_nonradiative_capture_eV": null, "emission_peak_if_radiative_eV": 0.76, "emission_width_at_300_K_eV": null}}}, "DD-RSH-CAM": {"method": {"name": "DD-RSH-CAM supercell at one k-point, with the atoms relaxed from where r²SCAN left them after a search in PBEsol, and also from where the other hybrid did, and corrected for its size, with r²SCAN's changes of energy in a larger supercell of 128 atoms", "program": "Our DFT code, after the semilocal runs in VASP 6.6.1, with our own scripts for the search, the relaxations and the size correction", "known_error": "As it's run here, against 9 measured levels of interstitials (all in Si or Ge), this method was 0.23 eV off on average, or 20% of the gap (54% at worst), and mostly too high, where guessing mid-gap is 26% off. Any that it didn't find in the gap (2) count as at its edge. That missed our pass mark, since it lacked over a fifth of the levels. It gave no value for 1 more. The tests of the method as it's run here weren't blind: the calculation, and our rules for which values count, were refined after results on those cases had been seen, though nothing was fitted to them."}, "values": {"host_band_gap_eV": 2.23, "stable_charges": [2, 1, 0], "further_charges_may_be_stable": true, "transition_levels": [{"charges": "+2/+1", "above_valence_band_eV": 0.62, "below_conduction_band_eV": 1.61}, {"charges": "+1/0", "above_valence_band_eV": null, "below_conduction_band_eV": null}], "capture_of_a_carrier": {"charge_before": 2, "captures": "electron", "zero_phonon_line_eV": 1.61, "relaxation_energy_eV": 0.24, "mean_phonon_energy_meV": null, "huang_rhys_factor": null, "classical_barrier_to_nonradiative_capture_eV": null, "emission_peak_if_radiative_eV": 1.36, "emission_width_at_300_K_eV": null}}}}, "agreement": "The functionals r²SCAN, HSE06 and DD-RSH-CAM agree that this defect can turn positive (a donor level), but not on its charges: in r²SCAN and HSE06 it is stable at a charge of +1 and 0; in DD-RSH-CAM at +2, +1 and 0. A level counts here however deep it is, and needn't dope the crystal. Further charges may be stable in DD-RSH-CAM. The one level that can be compared is (+1/0): r²SCAN and HSE06 put it 29% and 46% of the way up their gaps, and differ by 17% of the gap. Levels that aren't settled in DD-RSH-CAM are left out of this comparison, and may differ more. These results aren't independent: the hybrids start from r²SCAN's structures and spins, or from each other's, and try no other charge, and r²SCAN takes HSE06's band edges.", "formation_energy_from_the_elements_in_mid_gap": {"about": "The guest comes from its element at 0 K, and any atom that it replaces returns to its own, so no compound limits their chemical potentials. The Fermi level is in the middle of HSE06's gap, and each method has its own lowest charge there. The elements have r²SCAN's structures and magnetic orders in each method, but for weak moments and moves worth under 0.05 eV, and any change that r²SCAN found in a larger supercell is added in each. Unless it's noted otherwise, the r²SCAN and rev-vdW-DF2 values are VASP's, shifted by our DFT code's difference from it on single points in r²SCAN. The HSE06 value comes from the same code and supercells as its levels, with no dispersion forces. The rev-vdW-DF2 value comes from single points in VASP on r²SCAN's structures and spins, at each charge within 0.5 eV of the lowest in r²SCAN. HSE06's and rev-vdW-DF2's formation energies haven't been checked against measurements. HSE06's value rests on elemental Ni, and a hybrid is poorly suited to a magnetic metal.", "r²SCAN": {"program": "VASP, shifted towards our DFT code", "charge": 0, "energy_eV": 1.32}, "HSE06": {"program": "our DFT code", "charge": 0, "energy_eV": 1.03, "by_charge_with_fermi_level_at_valence_band_top_eV": {"+1": 0.07, "0": 1.03}}, "rev-vdW-DF2": {"program": "VASP, shifted towards our DFT code", "charge": 0, "energy_eV": 1.21}, "agreement": {"on_the_sign": "they agree", "spread_eV": 0.29, "spread_as_percent_of_the_mean_size": 24}}, "explaining_quantities": {"about": "These are for the first supercell, and the charges that came out stable, except those whose energy is only an estimate. Each functional relaxes from the last one's structure, and stops once it's predicted to gain under 8 meV more (16 in r²SCAN, after its first step), so distances may be a few hundredths of an Å off its own minimum, or still the last one's. One k-point can split bonds that should be equal, by as much as 6% for a soft centre in a narrow gap, and so a splitting of that size doesn't show a real distortion. A guest's move off its site may be false too. Orbitals are Kohn–Sham ones at the supercell's one k-point, which misses the band edges, and count from that functional's own valence-band top with no correction for the cell's charge, so they aren't transition levels. The nearest atoms needn't all be bonded.", "host_band_edges_on_r²SCAN's_structure_with_the_mean_potentials_aligned": {"r²SCAN": {"valence_band_top_eV": 0.0, "conduction_band_bottom_eV": 1.81}, "HSE06": {"valence_band_top_eV": -0.24, "conduction_band_bottom_eV": 1.85}}, "host_static_permittivity_in_r²SCAN_principal_values": [10.2, 10.2, 10.2], "r²SCAN": {"moments_and_shares": "within VASP's atomic spheres", "by_charge": {"+1": {"nearest_atoms_Å": {"As": [2.35, 2.37, 2.4], "Al": [2.53, 2.54, 2.54]}, "largest_move_of_a_host_atom_Å": 0.09, "the_cell's_moment_μB": 1, "moment_on_the_guest_μB": 0.61, "highest_filled_orbital": {"eV": -0.09, "percent_on_the_guest": 6}, "lowest_empty_orbital": {"eV": 0.56, "percent_on_the_guest": 70}}, "0": {"no_atom_moved_in_this_functional": true, "nearest_atoms_Å": {"As": [2.39, 2.39, 2.39], "Al": [2.46, 2.49, 2.49]}, "largest_move_of_a_host_atom_Å": 0.08, "the_cell's_moment_μB": 0, "highest_filled_orbital": {"eV": 0.48, "percent_on_the_guest": 70}, "lowest_empty_orbital": {"eV": 2.27, "percent_on_the_guest": 14}}}}, "HSE06": {"moments_and_shares": "Hirshfeld's and Voronoi's, in our DFT code", "by_charge": {"+1": {"nearest_atoms_Å": {"As": [2.48, 2.48, 2.49, 2.53], "Al": [2.83, 2.84, 2.85, 2.92, 2.93, 2.95]}, "largest_move_of_a_host_atom_Å": 0.08, "the_cell's_moment_μB": 1, "moment_on_the_guest_μB": 0.9, "highest_filled_orbital": {"eV": -0.14, "percent_on_the_guest": 2}, "lowest_empty_orbital": {"eV": 2.1, "percent_on_the_guest": 48}}, "0": {"nearest_atoms_Å": {"As": [2.39, 2.39, 2.39], "Al": [2.45, 2.47, 2.48]}, "largest_move_of_a_host_atom_Å": 0.08, "the_cell's_moment_μB": 0, "highest_filled_orbital": {"eV": 0.24, "percent_on_the_guest": 35}, "lowest_empty_orbital": {"eV": 2.58, "percent_on_the_guest": 5}}}}, "DD-RSH-CAM": {"moments_and_shares": "Hirshfeld's and Voronoi's, in our DFT code", "by_charge": {"+2": {"nearest_atoms_Å": {"Al": [2.62, 2.65, 2.66, 2.66], "As": [2.76, 2.77, 2.78, 2.83, 2.84, 2.85]}, "largest_move_of_a_host_atom_Å": 0.22, "the_cell's_moment_μB": 2, "moment_on_the_guest_μB": 1.76, "highest_filled_orbital": {"eV": -0.24, "percent_on_the_guest": 0}, "lowest_empty_orbital": {"eV": 2.06, "percent_on_the_guest": 20}}, "+1": {"nearest_atoms_Å": {"As": [2.48, 2.49, 2.51, 2.55], "Al": [2.83, 2.84, 2.85, 2.93, 2.93, 2.96]}, "largest_move_of_a_host_atom_Å": 0.09, "the_cell's_moment_μB": 1, "moment_on_the_guest_μB": 0.99, "highest_filled_orbital": {"eV": -0.17, "percent_on_the_guest": 1}, "lowest_empty_orbital": {"eV": 2.65, "percent_on_the_guest": 6}}}}}, "structure": {"host": {"relaxed_in": "r²SCAN", "relaxed_by": "our DFT code", "cell": {"a": 5.679}, "sites": [["Al", "4a", 0, 0, 0], ["As", "4c", 0.25, 0.25, 0.25]], "starting_structure": "a measured one from the Crystallography Open Database"}, "defect_in_r²SCAN": {"supercell_vectors_Å": [[-8.518, 0.0, 8.518], [0.0, 8.518, 8.518], [-8.518, 8.518, 0.0]], "the_16_nearest_atoms_from_the_guest_by_charge_Å": {"+1": [["As", 0.95, -0.97, 1.92], ["As", -1.93, -0.97, -0.96], ["As", 0.98, 1.96, -0.99], ["Al", 2.45, 0.48, 0.4], ["Al", -0.44, -2.46, 0.41], ["Al", -0.42, 0.47, -2.46], ["As", -1.85, 1.88, 1.84], ["Al", -0.46, 0.49, 3.32], ["Al", -3.33, 0.49, 0.45], ["Al", -0.46, 3.36, 0.45], ["As", 3.83, -0.97, -1.0], ["As", 0.99, -3.82, -1.0], ["As", 0.98, -0.97, -3.83], ["Al", 2.4, -2.38, -2.41], ["As", -1.87, -3.81, 1.87], ["As", 3.81, 1.89, 1.86]], "0": [["As", 0.97, 1.94, -0.99], ["As", 1.0, -0.97, 1.94], ["As", -1.95, -0.96, -1.01], ["Al", -0.45, -2.38, 0.44], ["Al", 2.4, 0.46, 0.44], ["Al", -0.45, 0.46, -2.41], ["As", -1.85, 1.86, 1.85], ["Al", -0.44, 0.46, 3.31], ["Al", -3.32, 0.46, 0.44], ["Al", -0.45, 3.32, 0.44], ["As", 0.96, -3.8, -0.97], ["As", 3.81, -0.95, -0.97], ["As", 0.96, -0.95, -3.83], ["Al", 2.36, -2.35, -2.37], ["As", -1.88, -3.78, 1.87], ["As", 3.8, 1.89, 1.88]]}}}, "notes": {"on all the methods": ["Charges from +4 to −2 were calculated, in a supercell of 54 atoms whose images lie 12.0 Å apart. There, at one mean-value k-point, away from Γ, VASP relaxed 81 defect structures with PBEsol, and then, with r²SCAN, the best at each charge that the defect held. A relaxation stops, often at its first step in the second functional, once it is predicted to gain under 4 meV more in the first or 8 meV in the second (16 after its first step), and that gain is counted. One that runs out of steps may have up to 50 meV left. The size correction (after Kumagai and Oba) uses a static permittivity of 10.3. Of the structures in PBEsol, 36 began from random places, at charges of +2, +1 and 0. Where PBEsol left other forms near the best there, the lowest few were relaxed in r²SCAN too. Last, eight in PBEsol began from the best structure of a nearby charge. That stage found no clearly lower state that is counted. Since the first supercell's size can decide between close structures, three more of them, at charges of +1 and 0, were relaxed in r²SCAN in a larger one too. No clearly lower state came of that.", "Only its likeliest places and some random ones were calculated, so a lower one may have been missed.", "A guest that takes a host atom's site, and leaves that atom between the others, can count as this defect too, but the search often misses such forms. The values aren't compared with those of the two as separate defects, which may cost less.", "Only the nearest neighbours are listed, so longer bonds may be left out.", "Every value leaves out spin–orbit coupling, which in r²SCAN narrows the host's gap by 0.09 eV (5%).", "The host was relaxed with its symmetry kept. On a coarser k-mesh that both codes took, VASP's gap with the supercell's PAW files differs from our DFT code's in HSE06 by +0.011 eV (+0.5%), and in DD-RSH-CAM by +0.055 eV (+2.5%). The conduction-band bottom is set by our DFT code's gap, so depths below it from VASP's cells would change by as much against VASP's own.", "DD-RSH-CAM's share of exact exchange comes from the electronic permittivity in r²SCAN, and wasn't made self-consistent. Fitted to the screening in the random-phase approximation on r²SCAN's bands, its inverse range is 1.19 Å⁻¹.", "The search can still miss a lower structure. In 91 settled defects of a random sample, twelve further random starting structures at each charge that they held lowered the least energy at some Fermi level by over 0.1 eV in 11, in r²SCAN's first supercell. The median of those falls was 0.4 eV (17% of the gap), and the largest 1.9 eV. Counting unstable charges too, 27 of 424 states fell by over 0.1 eV. This record's values include no such further random structures.", "To scale any error here, 0.1 eV is 4.8% of this crystal's gap in HSE06. The tests and other runs of ours that the methods' notes cite mostly used earlier builds of the programs."], "on r²SCAN": ["Aligned by the mean electrostatic potential, HSE06's valence-band top lies 0.24 eV below r²SCAN's, and its conduction-band bottom 0.05 eV above r²SCAN's, whose gap is 1.81 eV with the supercell's settings. Unless it is said below, a deep level stays put while those edges move, so its depth changes by that edge's shift.", "With r²SCAN, VASP also relaxed the states that are stable or nearly so in a larger supercell, of 128 atoms whose images lie 16.1 Å apart, and corrected them likewise. That changed their energies by −0.08 eV at +2, +0.03 eV at +1 and +0.02 eV at 0. The results include those changes, while the structures and the relaxation that follows a capture are the first cell's. Any other charge takes the change of the nearest one that was repeated. Counting from the valence-band top, the first cell alone gave (+1/0) at 0.62 eV.", "At a charge of +1, with one unpaired electron and 73% of the atoms' spin on one Ni, it has 3 As at 2.35 to 2.40 Å and 3 Al at 2.53 Å. At a charge of 0, it has 3 As at 2.39 Å and 3 Al at 2.46 to 2.49 Å.", "At a charge of −2 it or the atoms near it can rearrange, but the best such structure that was found misses being stable by 0.63 eV where it comes nearest: it has 4 Al at 2.33 Å and 3 As at 2.44 to 2.49 Å, and one Al atom has moved 1.2 Å towards it.", "From its element at 0 K, whatever else that would form, it costs 0.35 eV less.", "At a charge of +1 the defect can capture an electron from the conduction-band bottom, which frees 1.48 eV. The atoms then move, by 1.5 amu^½ Å in mass-weighted distance, and give 0.19 eV to phonons, so the emission peaks at 1.29 eV. Of that relaxation, 0.04 eV is the correction for the cell's size, mostly for the ions' polarisation beyond it. The motion and its forces are only those within the cell. By the forces that set off that motion, the phonons' mean energy is 41 meV, and so the Huang–Rhys factor is 4.6. That makes the band 0.21 eV wide at half its height in the cold, and 0.25 eV at 300 K. The two states' parabolas cross 2.2 eV up, which is the classical barrier to capture without light. Any error in HSE06's gap passes into these energies. Stiff modes rule the phonons' mean energy, so the Huang–Rhys factor is a lower bound. This isn't the light of a transition within Ni's own d or f shells, which wasn't calculated. In our tests of an earlier version of this method in GaN, emission peaks were 0.15 to 0.9 eV too low, or 4 to 26% of its gap.", "Where Ni has a partly filled d or f shell, its levels are less sure, since r²SCAN misplaces such a shell.", "With the Fermi level at the valence-band top, the formation energy is 3.01 eV at a charge of +4. By these runs that charge is never stable, and in a larger cell the defect may not keep it.", "At a charge of −1, where it isn't stable, the last carriers may be the band's own, which only so small a cell holds near the defect.", "The chemical potentials rest on energies at 0 K in r²SCAN, by our DFT code, of the elements, the host and any competing phases, each relaxed within its symmetry and searched for lower magnetic states in small cells. Those phases were picked from lists of known and predicted crystals by earlier calculations and learned potentials' estimates, so one may have been missed. Unmeasured cells that seem to be only the host with a little of the guest weren't counted."], "on HSE06": ["Our DFT code then relaxed the perfect cell and nine of the defect's structures in HSE06, on the same lattice. The perfect cell's atoms hardly moved. The valence-band top is the perfect cell's highest level, moved by HSE06's step from its k-point to the true top, and the gap of 2.1 eV is HSE06's by our DFT code.", "At each structure's end our DFT code searched for a lower electronic state, with the net spin free. The atoms were held in that search, so it can miss a state that is lower only once they have moved. For the states that count it found none more than 0.03 eV lower.", "At a charge of +1 the defect was also relaxed from the structure and spin that it has in DD-RSH-CAM, which gave the state that counts, whose gain on relaxing is from there. At a charge of 0 the defect was also relaxed from the structure and spin that it has in DD-RSH-CAM, which gave no clearly lower state that it holds tightly. At a charge of −1 the defect was also relaxed from the structure and spin that it has in DD-RSH-CAM, which gave the state that counts, whose gain on relaxing is from there.", "With r²SCAN, VASP also relaxed the states that are stable or nearly so in a larger supercell, of 128 atoms whose images lie 16.1 Å apart, and corrected them likewise. That changed their energies by −0.08 eV at +2, +0.03 eV at +1 and +0.02 eV at 0. HSE06 wasn't run in that cell, and its energies at those charges are given the same changes. Any other charge takes the change of the nearest one that was repeated.", "As the Fermi level rises through the gap, the defect's charge goes from +1 to 0. (+1/0) lies 0.96 eV above the valence-band top and 1.13 eV below the conduction-band bottom. No negative state was found to be stable in the gap.", "Counting from the valence-band top, the study from r²SCAN's energies, in the same gap, has (+1/0) at 0.61 eV.", "At a charge of +1, with one unpaired electron and 89% of the atoms' spin on one Ni, it has 4 As at 2.48 to 2.53 Å and 6 Al at 2.83 to 2.95 Å. At a charge of 0, it has 3 As at 2.39 Å and 3 Al at 2.45 to 2.48 Å.", "At a charge of −2 it can rearrange, but the best such structure that was found misses being stable by 0.76 eV where it comes nearest: it has 4 Al at 2.33 Å and 3 As at 2.43 to 2.48 Å, and one Al atom has moved 1.2 Å towards it.", "In HSE06 some of the charge is in a band at a charge of +4, so that state is left out.", "The defect's own relaxation in HSE06 gained 0.02 eV at +2, 0.01 eV at +1, 0.01 eV at 0, 0.12 eV at −1 and 0.00 eV at −2.", "At a charge of +1 the defect can capture an electron from the conduction-band bottom, which frees 1.13 eV. The atoms then move, by 5.6 amu^½ Å in mass-weighted distance, and give 0.38 eV to phonons, so the emission peaks at 0.76 eV. Of that relaxation, 0.05 eV is the correction for the cell's size, mostly for the ions' polarisation beyond it. The motion and its forces are only those within the cell. Any error in HSE06's gap passes into these energies. So this capture's relaxation probably includes a step from one well to another, which one pair of parabolas doesn't describe, and no phonon energy, Huang–Rhys factor, barrier or width is given. This isn't the light of a transition within Ni's own d or f shells, which wasn't calculated. This hybrid's light, as it's calculated here, wasn't checked against measurement.", "Where Ni has a partly filled d or f shell, its levels are less sure, since its starting structures and spins come from semilocal functionals, and a hybrid too can misplace such a shell."], "on DD-RSH-CAM": ["Our DFT code then relaxed the perfect cell and eight of the defect's structures in DD-RSH-CAM, on the same lattice. The perfect cell's atoms hardly moved. The valence-band top is the perfect cell's highest level, moved by DD-RSH-CAM's step from its k-point to the true top, and the gap of 2.2 eV is DD-RSH-CAM's by our DFT code. DD-RSH-CAM's share of exact exchange falls from 100% at short range to 12% at long range, which is the inverse of the crystal's electronic permittivity, and is half way between at 0.4 Å.", "At each structure's end our DFT code searched for a lower electronic state, with the net spin free. The atoms were held in that search, so it can miss a state that is lower only once they have moved. At a charge of 0 the state that counts is that search's, with opposed moments and no net spin, and lies 0.27 eV below the state with no net spin from which the search began, which is part of its gain on relaxing. At a charge of −1 the state that counts is that search's, with one unpaired electron, and lies 0.37 eV below the state with one unpaired electron from which the search began, which is part of its gain on relaxing.", "At a charge of +1 the defect was also relaxed from the structure and spin that it has in HSE06, which gave no clearly lower state that it holds tightly. At a charge of 0 the defect was also relaxed from the structure and spin that it has in HSE06, which gave no clearly lower state that it holds tightly.", "With r²SCAN, VASP also relaxed the states that are stable or nearly so in a larger supercell, of 128 atoms whose images lie 16.1 Å apart, and corrected them likewise. That changed their energies by −0.08 eV at +2, +0.03 eV at +1 and +0.02 eV at 0. DD-RSH-CAM wasn't run in that cell, and its energies at those charges are given the same changes. Any other charge takes the change of the nearest one that was repeated.", "As the Fermi level rises through the gap, the defect's charge goes from +2 to +1, then 0. (+2/+1) lies 0.62 eV above the valence-band top and 1.61 eV below the conduction-band bottom. (+1/0) isn't settled: at a charge of 0, a further electron may well be held like the one before it, but this method can't show by how much. It isn't known whether the defect can turn negative.", "Counting from the valence-band top, the study from r²SCAN's energies, in HSE06's gap of 2.1 eV, has (+1/0) at 0.61 eV. That puts (+1/0) 1.48 eV below HSE06's conduction-band bottom.", "At a charge of +2, with two unpaired electrons and 88% of the atoms' spin on one Ni, it has 4 Al at 2.62 to 2.66 Å and 6 As at 2.76 to 2.85 Å. At a charge of +1, with one unpaired electron and 96% of the atoms' spin on one Ni, it has 4 As at 2.48 to 2.55 Å and 6 Al at 2.83 to 2.96 Å.", "At a charge of 0 it can rearrange, but the best such structure that was found misses being stable by 0.13 eV where it comes nearest: it has 3 As at 2.43 Å and 3 Al at 2.51 Å.", "In DD-RSH-CAM some of the charge is in a band at a charge of +4, so that state is left out.", "The defect's own relaxation in DD-RSH-CAM gained 0.08 eV at +2, 0.27 eV at +1, 0.29 eV at 0, 0.41 eV at −1 and 0.01 eV at −2.", "At a charge of +2 the defect can capture an electron from the conduction-band bottom, which frees 1.61 eV. The atoms then rearrange, by 18.1 amu^½ Å in mass-weighted distance, and give 0.24 eV to phonons, so the emission peaks at 1.36 eV. Of that relaxation, 0.05 eV is the correction for the cell's size, mostly for the ions' polarisation beyond it. The motion and its forces are only those within the cell. An atom moves by 1.5 Å or more, even to the nearest copy of the final structure. Any error in DD-RSH-CAM's gap passes into these energies. So this capture's relaxation probably includes a step from one well to another, which one pair of parabolas doesn't describe, and no phonon energy, Huang–Rhys factor, barrier or width is given. This isn't the light of a transition within Ni's own d or f shells, which wasn't calculated. This hybrid's light, as it's calculated here, wasn't checked against measurement.", "Where Ni has a partly filled d or f shell, its levels are less sure, since its starting structures and spins come from semilocal functionals, and a hybrid too can misplace such a shell.", "These further numbers aren't settled. By DD-RSH-CAM's own states, at +4, +2, +1, 0, −1 and −2, (+1/0) lies 0.09 eV inside the conduction band."]}, "run_times": ["HSE06 single point, with a search for lower states, in our DFT code (54 atoms): 12 s on one H200.", "HSE06 relaxation, with a search for lower states, in our DFT code (54 atoms): 13 s on one H200.", "HSE06 band edges of the host in our DFT code (2 atoms): 5 s on 16 vCPUs (AMD EPYC).", "HSE06 relaxation, with a search for lower states, in our DFT code, 9 runs (55 atoms): 211 to 5,076 s each on 8 vCPUs (AMD EPYC, Intel Xeon).", "DD-RSH-CAM single point, with a search for lower states, in our DFT code (54 atoms): 23 s on one H200.", "DD-RSH-CAM relaxation, with a search for lower states, in our DFT code (54 atoms): 17 s on one H200.", "DD-RSH-CAM band edges of the host in our DFT code (2 atoms): 7 s on 16 vCPUs (AMD EPYC).", "DD-RSH-CAM relaxation, with a search for lower states, in our DFT code, 10 runs (54 to 55 atoms): 211 to 17,112 s each on 8 vCPUs (AMD EPYC, Intel Xeon).", "HSE06 single point, with a search for lower states, in our DFT code (55 atoms): 249 s on 8 vCPUs (Intel Xeon).", "DD-RSH-CAM single point, with a search for lower states, in our DFT code (55 atoms): 1,650 s on 8 vCPUs (AMD EPYC).", "HSE06 single point of a reference in our DFT code (1 atoms): 94 s on 8 vCPUs (AMD EPYC).", "r²SCAN single point, with a search for lower states, in our DFT code, 3 runs (54 to 55 atoms): 56 to 121 s each on 8 vCPUs (AMD EPYC, Intel Xeon).", "r²SCAN single point of a reference in our DFT code (1 atoms): 4 s on 8 vCPUs (AMD EPYC).", "G₀W₀ of the host in our DFT code (2 atoms): 22 s on 16 vCPUs (Intel Xeon).", "G₀W₀ of a doped supercell in our DFT code (55 atoms): 124 s on 16 vCPUs (Intel Xeon)."]}